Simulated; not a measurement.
{"formula": "ScNi5", "space_group": "P6/mmm", "property": "vacancy", "of": {"defect": "Sc vacancy", "charge": 0}, "method": {"name": "r²SCAN supercell, relaxed in a fixed cell", "program": "dft", "known_error": "In 25 pure metals the vacancy's energy was 0.3 eV from the measured one on average and up to 1.1 eV off; no alloy or metallic compound was checked, and of magnetic compounds only two oxides, whose O vacancies were 0.3 and 0.9 eV too high."}, "notes": ["It is in a ferromagnetic supercell of 72 atoms that repeats every 9.4 Å.", "In the compound the chemical potential of Sc is at most its element's, and wherever it is lower, the vacancy costs less by as much.", "The remaining notes are on the crystal's structure and ground state.", "r²SCAN can give a metal moments that are too large, or that the real one lacks, and can choose the wrong order."], "structure": {"cell": {"a": 4.701, "c": 3.916}, "sites": [["Sc", "1a", 0, 0, 0], ["Ni", "2c", "1/3", "2/3", 0], ["Ni", "3g", 0.5, 0, 0.5]], "relaxed_in": "r²SCAN", "starting_structure": "a measured one from the Crystallography Open Database"}, "values": {"formation_energy_with_its_atom_put_in_its_element_eV": 4.78, "the_same_with_no_atom_moved_eV": 4.89, "element_as": "hcp Sc (space group P6_3/mmc, ferromagnetic in r²SCAN, unlike the real metal; the moments lower that metal by about 40 meV per Sc atom)", "change_of_net_moment_muB": 2.0}, "ground_state": {"method": "r²SCAN", "program": "dft", "energy_above_hull_meV_per_atom": 14, "magnetic_order": "ferromagnetic"}, "notes_on_the_results": {"notes": ["Relaxing moves the nearest atoms: 18 Ni by between 0.10 Å inwards and 0.03 Å outwards.", "A learned potential (PET-OMat) gave DFT its first guess. It also pushed the atoms around this vacancy to look for other minima, and the lowest that it reached in that way led DFT to a higher form. Also relaxed: the same site from a pushed guess, 0.20 eV higher (its largest move is Ni's 2.92 Å and its shortest new contact is Ni–Ni at 2.57 Å). That comparison is only on the relaxation's coarser k-points."]}, "run_times": {"this_property": ["The learned potential PET-OMat, relaxations of a supercell with a vacancy (71 atoms, 1 defect position): 60 s on 16 vCPUs (AMD EPYC).", "r²SCAN relaxation in a fixed cell, 3 runs (3×3×3 k-mesh, spin-polarised): from 55 s (72 atoms, 4 steps) to 3.3 min (71 atoms, 5 steps) on 16 vCPUs (AMD EPYC), summing to 5.3 min.", "r²SCAN single point, 2 runs (6 atoms, spin-polarised): 11 s (324 k-points) and 29 s (2,160 k-points) on 4 vCPUs (AMD EPYC).", "r²SCAN single point, 2 runs (71 atoms, spin-polarised): 28 s (3×3×3 k-mesh) and 5.4 min (180 k-points) on 16 vCPUs.", "Together these used 3.3 vCPU-hours.", "Its runs, timed or not, include those on the perfect crystal, but not any shared ones behind its element's energy."]}}